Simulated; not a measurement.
{"formula": "Zr6P2O", "space_group": "C2/m", "property": "orbital make-up of the electronic states", "method": {"name": "r²SCAN, with Löwdin's projections of the states", "program": "our DFT code", "known_error": "In our tests on 61 crystals, our DFT code and VASP agreed within 0.05 eV on a centre and 1 point on a share nine times in ten, but another choice of orbitals often changes a share by 10 to 60% of itself, and typically moves a centre by 0.1 eV, or by 0.3 for an early metal's d and 0.7 for a metal's p."}, "notes": ["Our DFT code projects the states on free atoms' orbitals, made orthogonal by Löwdin's method, and our own script averages over energy, so counts and shares are approximate.", "A shell's centre is the mean energy of the middle 80% of its filled states, over all its element's atoms, and its marks are the means around their 10% and 90% points. Its count includes its share of the bonds, so a formally empty shell has one too.", "What a shell has below the lowest energy that is counted, as in the 2s bands of N, O and F, is left out, so its count can be short.", "Energies are from the Fermi level, and states are counted down to −12 eV. A shell may have gaps between its marks, so its centre is a mean and needn't be a level. Weight in a distant band can pull a mark far out, and the centre too.", "Densities of states are of both spins, and are converged to about 5%, except beside narrow peaks and in dips. Those at the Fermi level are averaged over about 0.1 eV, so beside a steep edge they take in its tail.", "The rest of the states lies in shells that aren't named, such as most elements' outer s, or in no orbital, as between the atoms. Most metals' empty p shells aren't projected on, so their neighbours' counts and shares take in part of that weight."], "structure": {"cell": {"a": 10.82, "b": 3.531, "c": 8.378, "beta": 91.97}, "sites": [["Zr", "4i", 0.0625, 0, 0.7457], ["Zr", "4i", 0.3594, 0, 0.5587], ["Zr", "4i", 0.3622, 0, 0.9509], ["P", "4i", 0.2474, 0, 0.2506], ["O", "2a", 0, 0, 0]], "relaxed_in": "r²SCAN", "starting_structure": "a calculated one from the Materials Project"}, "values": {"filled_shells": {"Zr 4d": {"electrons_per_atom": 3.1, "centre_eV": -2.01, "lower_mark_eV": -6.2, "upper_mark_eV": -0.4}, "P 3p": {"electrons_per_atom": 3.7, "centre_eV": -4.22, "lower_mark_eV": -5.2, "upper_mark_eV": -2.4}, "O 2p": {"electrons_per_atom": 4.8, "centre_eV": -7.08, "lower_mark_eV": -7.4, "upper_mark_eV": -5.5}}, "states_at_the_fermi_level_per_eV_per_atom": 0.53, "mean_states_per_eV_per_atom_in_ranges_from_the_fermi_level": {"−1.5 to 0 eV": 0.77, "−0.3 to 0 eV": 0.53, "0 to 0.3 eV": 0.53, "0 to 1.5 eV": 0.6}, "shares_at_the_fermi_level_percent": {"Zr 4d": 89, "P 3p": 2, "O 2p": 1, "the rest": 8}, "states_at_the_fermi_level_per_eV_per_atom_of_its_element": {"Zr 4d": 0.7, "P 3p": 0.057, "O 2p": 0.052}}, "ground_state": {"method": "r²SCAN", "program": "our DFT code", "energy_above_hull_meV_per_atom": 24, "magnetic_order": "none"}, "notes_on_the_results": {"notes": ["Within 1.5 eV of the Fermi level the density of states, per eV and atom and averaged over about 0.1 eV, is highest (1.13) at −1.30 eV. It stays above half of that from −2.18 to −0.23 eV, which reaches beyond those 1.5 eV. Within 1.5 eV of the Fermi level it is lowest (0.43) at +0.30 eV."]}, "run_times": {"this_property": ["Our DFT code, r²SCAN single point with density of states (9 atoms, 605 k-points, 3,200-point k-mesh for the density of states): 41 s on 16 vCPUs (AMD EPYC)."]}}